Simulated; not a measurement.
{"formula": "La3Pd4Ga2", "space_group": "C2/m", "property": "orbital make-up of the electronic states", "method": {"name": "r²SCAN, with Löwdin's projections of the states", "program": "our DFT code", "known_error": "In our tests on 61 crystals, our DFT code and VASP agreed within 0.05 eV on a centre and 1 point on a share nine times in ten, but another choice of orbitals often changes a share by 10 to 60% of itself, and typically moves a centre by 0.1 eV, or by 0.3 for an early metal's d and 0.7 for a metal's p."}, "notes": ["Our DFT code projects the states on free atoms' orbitals, made orthogonal by Löwdin's method, and our own script averages over energy, so counts and shares are approximate.", "A shell's centre is the mean energy of the middle 80% of its filled states, over all its element's atoms, and its marks are the means around their 10% and 90% points. Its count includes its share of the bonds, so a formally empty shell has one too.", "Energies are from the Fermi level, and states are counted down to −12 eV, or −17 for La 5d, Ga 4s and Ga 4p. A shell may have gaps between its marks, so its centre is a mean and needn't be a level. Weight in a distant band can pull a mark far out, and the centre too.", "Densities of states are of both spins, and are converged to about 5%, except beside narrow peaks and in dips. Those at the Fermi level are averaged over about 0.1 eV, so beside a steep edge they take in its tail.", "The rest of the states lies in shells that aren't named, such as most elements' outer s, or in no orbital, as between the atoms. Most metals' empty p shells aren't projected on, so their neighbours' counts and shares take in part of that weight.", "The d shell of La is wide enough to take in part of the neighbours' states, so its weight in the filled states and at the Fermi level can be too high.", "The f shell of La is empty in the free atom, so its count is mixed in from other states, and its weight in the filled states and at the Fermi level depends much on the projection."], "structure": {"cell": {"a": 10.37, "b": 4.443, "c": 8.781, "beta": 98.74}, "sites": [["La", "2a", 0, 0, 0], ["La", "4i", 0.3798, 0, 0.6184], ["Pd", "4i", 0.0885, 0, 0.6396], ["Pd", "4i", 0.278, 0, 0.9133], ["Ga", "4i", 0.3127, 0, 0.2166]], "relaxed_in": "r²SCAN", "starting_structure": "a calculated one from the Alexandria database"}, "values": {"filled_shells": {"La 5d": {"electrons_per_atom": 2.0, "centre_eV": -2.27, "lower_mark_eV": -5.3, "upper_mark_eV": -0.2}, "La 4f": {"electrons_per_atom": 0.2, "centre_eV": -2.09, "lower_mark_eV": -4.2, "upper_mark_eV": -0.2}, "Pd 4d": {"electrons_per_atom": 9.2, "centre_eV": -3.43, "lower_mark_eV": -4.6, "upper_mark_eV": -2.3}, "Ga 4s": {"electrons_per_atom": 1.2, "centre_eV": -6.62, "lower_mark_eV": -7.7, "upper_mark_eV": -2.0}, "Ga 4p": {"electrons_per_atom": 2.2, "centre_eV": -2.4, "lower_mark_eV": -4.8, "upper_mark_eV": -0.3}}, "states_at_the_fermi_level_per_eV_per_atom": 0.59, "mean_states_per_eV_per_atom_in_ranges_from_the_fermi_level": {"−1.5 to 0 eV": 0.53, "−0.3 to 0 eV": 0.66, "0 to 0.3 eV": 0.67, "0 to 1.5 eV": 0.8}, "shares_at_the_fermi_level_percent": {"La 5d": 44, "Ga 4p": 23, "Pd 4d": 16, "La 4f": 5, "Ga 4s": 2, "the rest": 11}, "states_at_the_fermi_level_per_eV_per_atom_of_its_element": {"La 5d": 0.78, "La 4f": 0.082, "Pd 4d": 0.21, "Ga 4s": 0.041, "Ga 4p": 0.6}}, "ground_state": {"method": "r²SCAN", "program": "our DFT code", "energy_above_hull_meV_per_atom": 41, "magnetic_order": "none"}, "notes_on_the_results": {"notes": ["Within 1.5 eV of the Fermi level the density of states, per eV and atom and averaged over about 0.1 eV, is highest (1.15) at the upper end of that range. Within 1.5 eV of the Fermi level it is lowest (0.38) at −1.30 eV.", "The remaining notes are on the crystal's structure and ground state.", "Another structure of this formula, one from Alexandria in space group C2/m too but with its atoms arranged differently, lies 21 meV per atom below the crystal."]}, "run_times": {"this_property": ["Our DFT code, r²SCAN single point with density of states (9 atoms, 324 k-points, 2,048-point k-mesh for the density of states): 38 s on 16 vCPUs (AMD EPYC)."]}}